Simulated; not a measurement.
{"formula": "Ga3AlN4", "space_group": "Cm", "property": "point defect", "of": {"defect": "Ga vacancy", "site": ["Ga", "2a", 0.2487, 0, 0.5817]}, "method": {"name": "r²SCAN supercell at one k-point, searched from several starting structures in PBEsol, corrected for its size, and set against HSE06's band edges", "program": "VASP 6.6.1, with our DFT code for the band edges and the permittivity, and pydefect 0.10.1 for the correction", "known_error": "This sort of defect wasn't checked systematically, but donors' levels deeper than 0.1 eV were 0.4 eV from measured ones on average, and anion vacancies' 0.6 eV, and localised holes were up to 0.8 eV too deep; formation energies were 0.5 eV off for Schottky and Frenkel pairs, nearly all in halides, and a like calculation of neutral oxygen vacancies was 0.8 eV off."}, "notes": ["At a charge of −1 or above, the vacancy's holes can bond the anions around it in many ways. So further starting structures brought those anions together, or moved one towards the empty site. The most promising new structures, if any, were also relaxed in r²SCAN, and count where it finds them clearly lower. A still lower one isn't ruled out.", "N₂ is taken as no richer than at 1000 K and 1 bar, and all else is at 0 K.", "The remaining notes are on the crystal's structure and ground state.", "The gap in r²SCAN is typically 20 to 30% too narrow, by our tests."], "caution": "Some of these results are doubtful; see the notes after them.", "structure": {"cell": {"a": 11.647, "b": 3.164, "c": 5.477, "beta": 118.05}, "sites": [["Ga", "2a", 0, 0, 0], ["Ga", "2a", 0.2487, 0, 0.5817], ["Ga", "2a", 0.498, 0, 0.4964], ["Al", "2a", 0.7482, 0, 0.0808], ["N", "2a", 0.1908, 0, 0.1837], ["N", "2a", 0.4379, 0, 0.7712], ["N", "2a", 0.6879, 0, 0.6937], ["N", "2a", 0.9332, 0, 0.2651]], "relaxed_in": "r²SCAN", "starting_structure": "an ordered model of a disordered alloy, made by putting other elements into a structure from the Materials Project or the Crystallography Open Database and relaxing it with the learned potential PET-OMat"}, "values": {"host_band_gap_eV": 3.73, "stable_charges": null, "transition_levels": [{"charges": "+3/+1", "above_valence_band_eV": null, "below_conduction_band_eV": null}, {"charges": "+1/0", "above_valence_band_eV": null, "below_conduction_band_eV": null}, {"charges": "0/-1", "above_valence_band_eV": 1.6, "below_conduction_band_eV": 2.12}, {"charges": "-1/-2", "above_valence_band_eV": null, "below_conduction_band_eV": null}, {"charges": "-2/-3", "above_valence_band_eV": 2.78, "below_conduction_band_eV": 0.95, "kind": "hole localised at the defect"}], "formation_energy_with_fermi_level_at_valence_band_top_eV": {"+3": 5.18, "+2": 6.09, "+1": null, "0": 7.1, "-1": 8.7, "-2": 10.77, "-3": 13.55}, "formation_energy_with_fermi_level_in_mid_gap_eV": 6.84, "growth_for_these_energies": {"favours_the_defect": "most", "chemical_potentials_from_elements_at_0_K_eV": {"Ga": -0.28}, "in_equilibrium_with": ["N₂ gas at 1000 K and 1 bar", "solid GaN from the Materials Project"]}, "opposite_growth": {"chemical_potentials_from_elements_at_0_K_eV": {"Ga": 0.0}, "in_equilibrium_with": ["elemental Ga"], "adds_to_formation_energy_eV": 0.28}, "unpaired_electrons": {"+3": 0, "+1": 0, "0": 3, "-1": 2, "-2": 1, "-3": 0}, "capture_of_a_carrier": {"charge_before": 0, "captures": "electron", "zero_phonon_line_eV": 2.12, "relaxation_energy_eV": 0.44, "mean_phonon_energy_meV": 60, "huang_rhys_factor": 7.4, "classical_barrier_to_nonradiative_capture_eV": 1.59, "emission_peak_if_radiative_eV": 1.68, "emission_width_at_300_K_eV": 0.42}}, "ground_state": {"method": "r²SCAN", "program": "our DFT code", "energy_above_hull_meV_per_atom": 4, "magnetic_order": "none"}, "notes_on_the_results": {"notes": ["Charges from +3 to −3 were calculated, in a supercell of 72 atoms whose images lie 9.5 Å apart. There, at one mean-value k-point, away from Γ, VASP relaxed 49 defect structures with PBEsol, and then, with r²SCAN, the best at each charge that the defect held. A relaxation stops, often at its first step in the second functional, once it is predicted to gain under 4 meV more in the first or 8 meV in the second, and that gain is counted. One that runs out of steps may have up to 50 meV left. The size correction (after Kumagai and Oba) uses a static permittivity of 9.0 to 10.1 by axis. Of three sites it is on the one that is lowest at a charge of −3, by 0.04 and 0.14 eV in PBEsol. Its other charges were started only there, and on another site its levels may differ.", "Aligned by the mean electrostatic potential, HSE06's valence-band top lies 0.59 eV below r²SCAN's, and its conduction-band bottom 0.26 eV above r²SCAN's, whose gap is 2.89 eV with the supercell's settings. Unless it is said below, a deep level stays put while those edges move, so its depth changes by that edge's shift.", "The level (−1/−2) isn't settled, since if the localised hole comes out too deep, it comes out too near the valence band. The crossing (−1/−3) doesn't depend on that, and lies 2.42 eV above the valence-band top. At the level (−2/−3) the hole is localised on a single N (one with 1 Al and 2 Ga neighbours). Its energy is taken from the orbital that it empties, in the distorted cell with that orbital filled, since r²SCAN would spread it out, and moves with the valence-band top from r²SCAN to HSE06.", "At a charge of −3, its 4 nearest N (at first 1.95 Å away) move about 0.15 Å outwards. At a charge of −1, with two unpaired electrons and 75% of the atoms' spin on three N, its 4 nearest N (at first 1.95 Å away) move about 0.15 Å outwards. At a charge of 0, with three unpaired electrons and 80% of the atoms' spin on four N, its 4 nearest N (at first 1.95 Å away) move about 0.15 Å outwards. At a charge of +3, one N atom nearby moves 2.1 Å, into the empty site, and then has 3 N at 1.53 to 1.58 Å. At a charge of −2 the defect has the localised hole. 59% of its orbital is on one N, with 18% in all on two more N nearby. The first N's bond to Al, of 1.80 Å, lengthens by 0.06 Å, and its 2 bonds to Ga, of 1.85 Å, lengthen by 0.06 Å.", "These energies put the crystal 4 meV per atom above its competing phases of other formulas, which is within the functional's error, so it is taken as level with them, which narrows the chemical potentials' range or fixes them.", "At a charge of 0 the defect can capture an electron from the conduction-band bottom, which frees 2.12 eV. The atoms then move, by 1.2 amu^½ Å in mass-weighted distance, and give 0.44 eV to phonons, so the emission peaks at 1.68 eV. Of that relaxation, 0.17 eV is the correction for the cell's size, mostly for the ions' polarisation beyond it. The motion and its forces are only those within the cell. By the forces that set off that motion, the phonons' mean energy is 60 meV, and so the Huang–Rhys factor is 7.4. That makes the band 0.38 eV wide at half its height in the cold, and 0.42 eV at 300 K. The two states' parabolas cross 1.6 eV up, which is the classical barrier to capture without light. Any error in HSE06's gap passes into these energies. Stiff modes rule the phonons' mean energy, so the Huang–Rhys factor is a lower bound. In our tests in GaN, this method's emission peaks were 0.15 to 0.9 eV too low.", "The closed shell at a charge of +1 came out unstable beside a stable open one, from whose structure it wasn't started. So a lower form or spin of it may have been missed, and its energy and levels aren't settled.", "These numbers aren't settled, and are only for information. The charges that came out stable are +3, 0, −1, −2 and −3. With the Fermi level at the valence-band top, the formation energy came out at 7.10 eV at a charge of +1. Counted from the valence-band top, the runs put the level (+3/0) at 0.64 eV and the level (−1/−2) at 2.07 eV.", "The size correction reaches 2.7 eV, so the energy at a charge of −3 is less sure. Its structure at a charge of +1 isn't described here, and may differ by bonds that are broken or made. Each charge's spin was chosen at a k-point that splits degenerate levels, and in PBEsol unless another came close there, so a higher one may be the true one. At a charge of +3 it has in effect become N on Ga's site beside a vacancy of N. No barrier to that change was calculated, so a plain vacancy may persist, with other levels. Only the nearest neighbours are listed, so longer bonds may be left out. HSE06 often makes so wide a gap too narrow, by a few tenths of an eV or, in the widest, by over 2 eV, so levels may lie further from one edge or both than is given, and one just inside the true gap may be missed. The edges' error also passes into the formation energies of charged states, and of those with a shallow or localised carrier.", "Another form of this crystal is 1 meV per atom lower, so this one may be unstable to a distortion that this supercell can't hold."]}, "run_times": {"this_property": ["Our DFT code, r²SCAN single point (8 atoms, 120 k-points): 7 s on 4 vCPUs (AMD EPYC).", "Our DFT code, HSE06 single point (8 atoms, 135 k-points): 28 s on 16 vCPUs (AMD EPYC).", "Our DFT code, r²SCAN single point with band energies (8 atoms, 243 k-points, bands at 4 k-points): 7 s on 4 vCPUs (AMD EPYC).", "Our DFT code, r²SCAN DFPT Γ-point phonons, permittivity and Born charges with their ground state (8 atoms, 200 k-points, further k-points of its own for the field's response): 19 s on 16 vCPUs (AMD EPYC).", "pydefect, finite-size charge corrections, 63 runs: 2 to 4 s each on 4 vCPUs, summing to 2.3 min.", "Its runs, timed or not, include those on the perfect crystal, and any on an element, but not those behind its hull of competing phases."]}}